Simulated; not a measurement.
{"formula": "CaIn2S4", "space_group": "Cccm", "property": "point defect", "of": {"defect": "In on Ca's site"}, "method": {"name": "HSE06 supercell at one k-point, with the atoms held where r²SCAN left them after a search in PBEsol, and corrected for its size", "program": "VASP 6.6.1, with our DFT code for the band gap and the permittivities, and pydefect 0.10.1 for the correction"}, "notes": ["Charges from +1 to −1 were calculated, in a supercell of 56 atoms whose images lie 12.1 Å apart. There, at one mean-value k-point, away from Γ, VASP relaxed twelve defect structures with PBEsol, and then, with r²SCAN, the best at each charge that the defect held. A relaxation stops, often at its first step in the second functional, once it is predicted to gain under 4 meV more in the first or 8 meV in the second, and that gain is counted. One that runs out of steps may have up to 50 meV left. The size correction (after Kumagai and Oba) uses a static permittivity of 10.2 to 14.9 by axis.", "Only the nearest neighbours are listed, so longer bonds may be left out.", "The remaining notes are on the crystal's structure and ground state.", "The gap in r²SCAN is typically 20 to 30% too narrow, by our tests."], "caution": "Some of these results are doubtful; see the notes after them.", "values": {"host_band_gap_eV": 3.11, "stable_charges": [1, 0, -1], "transition_levels": [{"charges": "+1/0", "above_valence_band_eV": 1.53, "below_conduction_band_eV": 1.57}, {"charges": "0/-1", "above_valence_band_eV": 1.59, "below_conduction_band_eV": 1.52}]}, "structure": {"cell": {"a": 6.544, "b": 10.208, "c": 10.259}, "sites": [["Ca", "4a", 0, 0, 0.25], ["In", "8l", 0.0036, 0.2813, 0], ["S", "8k", 0.25, 0.25, 0.1818], ["S", "8l", 0.2117, 0.9292, 0]], "relaxed_in": "r²SCAN", "starting_structure": "a calculated one from the Open Quantum Materials Database"}, "ground_state": {"method": "r²SCAN", "program": "our DFT code", "energy_above_hull_meV_per_atom": 41, "magnetic_order": "none"}, "notes_on_the_results": {"notes": ["VASP then ran HSE06 on three of the defect's structures and on the perfect cell, with the atoms held. Those are the states that were stable in r²SCAN or might become so, and the hybrid hasn't tested any other charge. The valence-band top is the perfect cell's highest level, moved by r²SCAN's step from its k-point to the true top, and the gap of 3.1 eV is HSE06's by our DFT code.", "As the Fermi level rises through the gap, the defect's charge goes from +1 to 0, then −1. (+1/0) lies 1.53 eV above the valence-band top and 1.57 eV below the conduction-band bottom. (0/−1) lies 1.59 eV above the valence-band top and 1.52 eV below the conduction-band bottom.", "Counting from the valence-band top, the study from r²SCAN's energies, in the same gap, has (+1/0) at 1.49 eV; (0/−1) at 1.68 eV.", "At a charge of +1, it has 4 S at 2.58 Å, where Ca had 8 S at 3.00 to 3.11 Å (of which 4 S are now 3.71 to 3.95 Å away), and lies 1.2 Å off the site. At a charge of 0, with one unpaired electron and 53% of the atoms' spin on one In, it has 8 S at 3.00 to 3.13 Å, where Ca had 8 S at 3.00 to 3.11 Å. At a charge of −1, it has 8 S at 3.13 to 3.24 Å and 4 In at 3.80 Å, where Ca had 8 S at 3.00 to 3.11 Å and 4 In at 3.85 Å.", "The charge 0 is stable by only 0.03 eV, which is within this method's error, so it may not be stable at all. HSE06 often makes so wide a gap too narrow, by a few tenths of an eV or, in the widest, by over 2 eV, so levels may lie further from one edge or both than is given, and one just inside the true gap may be missed."], "on_the_method": {"known_error": "This sort of defect wasn't checked systematically, but donors' levels deeper than 0.1 eV were 0.3 eV from measured ones on average, and anion vacancies' 0.5 eV."}}, "run_times": {"this_property": ["Our DFT code, r²SCAN single point (14 atoms, 32 k-points): 16 s on 4 vCPUs (Intel Xeon).", "Our DFT code, HSE06 single point with band energies (14 atoms, 32 k-points, bands at 4 k-points): 4.3 min on 16 vCPUs (Intel Xeon).", "Our DFT code, r²SCAN single point with band energies (14 atoms, 75 k-points, bands at 4 k-points): 28 s on 4 vCPUs (Intel Xeon).", "Our DFT code, r²SCAN DFPT Γ-point phonons, permittivity and Born charges with their ground state (14 atoms, 48 k-points, further k-points of its own for the field's response): 32 s on 16 vCPUs (AMD EPYC).", "pydefect, finite-size charge corrections, 12 runs: 2 to 4 s each on 4 vCPUs, summing to 28 s.", "Its runs, timed or not, include those on the perfect crystal, and the semilocal search for the defect's structures."]}}